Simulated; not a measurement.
{"formula": "Li2SrPaCl8", "space_group": "Cmmm", "property": "band gap", "method": {"name": "HSE06, without phonons or spin–orbit coupling", "program": "dft", "known_error": "We have no test on such magnets, and in our tests on four magnetic dioxides of actinides HSE06 missed the measured gap by 0.3 eV on average."}, "notes": ["The least direct gap is taken within one spin.", "Spin–orbit coupling, which is left out, splits a partly filled f shell, and may change this gap markedly.", "Coordinates of k are in the reciprocal axes of the conventional cell.", "The remaining notes are on the crystal's structure and ground state.", "Few compounds of Pa have been made, so a missing competing phase is likelier than usual.", "A partly filled 5f shell has several states in r²SCAN, and a calculation can end in one that is up to 0.1 eV per atom above the lowest, with another gap and another ranking of the magnetic orders.", "r²SCAN puts the filled 5f levels of protactinium too high and the empty ones too low, so the real gap may be much wider than r²SCAN's, as it was by 1.5 to 2 eV in our tests of three dioxides.", "r²SCAN+rVV10 can choose the wrong magnetic order, or give one to a crystal that really has none."], "caution": "The crystal's structure or ground state is in some doubt; see the notes after the results.", "structure": {"cell": {"a": 8.418, "b": 8.922, "c": 8.631}, "sites": [["Li", "4k", 0, 0, 0.1964], ["Sr", "2b", 0.5, 0, 0], ["Pa", "2c", 0.5, 0, 0.5], ["Cl", "4i", 0, 0.1869, 0], ["Cl", "4j", 0, 0.209, 0.5], ["Cl", "8o", 0.2868, 0, 0.2684]], "relaxed_in": "r²SCAN+rVV10", "starting_structure": "a calculated one from the Alexandria database"}, "values": {"band_gap_eV": 3.27, "gap_type": "indirect, but nearly direct", "valence_top_at": "zone-boundary point k = (0, 0, 0.5)", "conduction_bottom_at": "zone-boundary point k = (0, 1, 0.5)", "least_direct_gap_eV": 3.29, "least_direct_gap_at": "zone-boundary point k = (0, 1, 0.5)", "band_gap_with_spin_orbit_eV": null}, "ground_state": {"method": "r²SCAN+rVV10", "program": "dft", "energy_above_hull_meV_per_atom": 73, "band_gap_eV": 1.16, "band_gap_with_spin_orbit_eV": 1.01, "magnetic_order": "ferromagnetic", "kind_of_order_is_decided_in_this_method": false}, "notes_on_the_results": {"notes": ["Both edges belong to the majority spin.", "HSE06 with spin–orbit coupling isn't set up here for magnets. The change that the coupling makes in r²SCAN+rVV10 would leave a gap of 3.12 eV, but what it does to this partly filled shell there needn't hold in HSE06.", "The remaining notes are on the crystal's structure and ground state.", "The ground state's moments on protactinium are the spins alone, without the orbital moments that spin–orbit coupling brings. The real moments on protactinium, and their order, may be quite different, or they may vanish.", "The magnetic order is undecided, since the lowest states are too close to rank with confidence.", "The gap depends on the order: in r²SCAN+rVV10 and on the same k-points, another state, with opposed spins and no net moment, has a gap that is 0.06 eV wider."]}, "run_times": {"this_property": ["HSE06 single point, 2 runs (12 atoms, 32 k-points, spin-polarised): 2.2 to 3.5 min each on 16 vCPUs (Intel Xeon).", "PBEsol+U single point, 2 runs (12 atoms, 8 k-points, spin-polarised): 13 to 15 s each on 4 vCPUs (Intel Xeon).", "PBEsol+U search for the lowest filling of the orbitals (12 atoms, 8 k-points, spin-polarised, light settings): 32 s on 4 vCPUs (Intel Xeon).", "Together these used 96 vCPU-minutes."]}}